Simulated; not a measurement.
{"material": "amorphous La₂Si₂O₇", "defect": "interstitial Cl", "method": "These results are calculated by density functional theory, in the hybrid HSE06 unless a key names another functional. The film is modelled by 6 periodic cells, with no surface, which were chosen from 8 for a low energy, a wide gap and few dangling bonds. First the learned potential PET-MAD-S 1.6 quenched them from the melt at about 70 K/ps, with springs to keep hot anions from pairing. r²SCAN then aged each by keeping whichever of over 100 local disturbances lowered it, and r²SCAN+rVV10 relaxed it to zero stress. Plain r²SCAN then relaxed its atoms once more. Each site is a random hollow of a cell. The film only relaxes about the defect, and isn't melted or annealed with it, so an impurity that was there during growth may be bonded otherwise. The search can move the defect by a bond or more, and to another place at each charge. Our plane-wave PAW DFT code relaxed each charge at fixed volume and spin, first in r²SCAN (500 eV) from distorted starts and from the neighbouring charges' structures, and then in HSE06 (450 eV) from the best of those, at Γ. Spin–orbit coupling and zero-point motion are left out. Charged cells have Kumagai and Oba's correction, and vertical levels that of Gake et al., both in our own code, with the film's dielectric constants from perturbation theory in r²SCAN, at Γ in one to three of its cells.", "known_error": "In our tests, mostly on vacancies, H and main-group guests in oxides and nitrides, a site's thermodynamic level in HSE06 moved by 0.05 eV in VASP at the same structures (root mean square), by 0.2 in a cell four times as large, and by 0.2 with 60% more starts, which moved a mean of six sites by 0.1. Most hardly moved, and a few by 1 eV or more. Those starts moved HSE06's vertical levels by 0.4 eV, and formation energies in both HSE06 and r²SCAN by 0.2, apart from two sites in Si₃N₄. Where we compared them, HSE06's gaps of such cells lay from about 1.5 eV under measured ones (SiO₂ and AlN) to about 1 over (Nb₂O₅), so whether a level near an edge is in a real film's gap isn't settled.", "check_against_measurements": "In HSE06, eleven vertical levels in amorphous oxides were 0.9 eV from measured absorption, photoemission and detrapping energies (root mean square), which misses our bar of 0.6, though an absorption also has the attraction that these leave out. The error in a change was 1.2 eV, against 2.1 for predicting none. HSE06's thermodynamic levels in two silicate glasses failed against redox potentials in melts: under 80% of pairs were in order, and changes were worse than predicting none. A melt compensates each charge and these cells don't, and the errors follow the defect's charge, by about 1 eV for each unit.", "definitions": "A level is the Fermi level at which two relaxed charges are equal in energy, whatever barrier lies between them. A vertical level keeps the atoms of its first charge, and has no attraction between electron and hole. Each method's edges are its own highest filled and lowest empty levels of the same cell with nothing added. They can be tail states, and they and the film's own traps can lie on the miscoordinated atoms that a fast quench leaves. U is the level at which a charge gains an electron less that at which it loses one. It is given only at sites where every carrier is on or beside the defect, so its mean needn't be the difference of the mean levels. A carrier counts as spread if under about half of it lies in a sphere of 15 atoms' volume. So small a cell can't hold a shallow, hydrogen-like state. A state with no unpaired electron is spin-restricted. Each method has its own state of each charge, which is the lowest that it found, except that one with a spread carrier has to be 0.7 eV lower to count, and one with a carrier trapped elsewhere 0.5 eV. Charges that weren't tried can be lower, as the film itself can trap further carriers. A bond is any contact within 0.45 Å of the covalent radii's sum that no third atom bridges at over 80°. Formation energies have the Fermi level at the method's own valence edge, and exchange atoms with Cl₂ molecules. They leave out what the glass itself gained, where undoing the defect shows a gain.", "charges_tried": ["+1", "0", "−1"], "sites": 6, "levels": [{"charges": "+1/0", "above_valence_edge_in_hse06_ev": {"mean": 1.79, "standard_deviation": 0.46, "sites": 6}, "below_conduction_edge_in_hse06_ev": {"mean": 4.04, "standard_deviation": 0.58, "sites": 6}, "above_valence_edge_by_site_in_hse06_ev": [1.89, 1.13, 1.42, 1.82, 2.09, 2.41], "above_valence_edge_where_all_carriers_are_on_or_beside_the_defect_in_hse06_ev": {"mean": 1.67, "standard_deviation": 0.39, "sites": 5}, "above_valence_edge_in_r2scan_ev": {"mean": 0.87, "standard_deviation": 0.52, "sites": 6}, "notes_on_hse06": ["At 1 of the 6 sites a carrier lies mainly on the film's atoms beyond the defect's first neighbours at charge +1 and 0, in a trap that the film has anyway or that the defect made."]}, {"charges": "0/−1", "above_valence_edge_in_hse06_ev": {"mean": 1.01, "standard_deviation": 0.28, "sites": 6}, "below_conduction_edge_in_hse06_ev": {"mean": 4.82, "standard_deviation": 0.34, "sites": 6}, "above_valence_edge_by_site_in_hse06_ev": [1.24, 0.69, 0.76, 1.08, 0.9, 1.41], "above_valence_edge_where_all_carriers_are_on_or_beside_the_defect_in_hse06_ev": {"mean": 0.93, "standard_deviation": 0.23, "sites": 5}, "above_valence_edge_in_r2scan_ev": {"mean": 0.36, "standard_deviation": 0.31, "sites": 6}, "notes_on_hse06": ["At 1 of the 6 sites a carrier lies mainly on the film's atoms beyond the defect's first neighbours at charge 0, in a trap that the film has anyway or that the defect made."]}, {"charges": "+1/−1", "above_valence_edge_in_hse06_ev": {"mean": 1.4, "standard_deviation": 0.36, "sites": 6}, "below_conduction_edge_in_hse06_ev": {"mean": 4.43, "standard_deviation": 0.45, "sites": 6}, "above_valence_edge_by_site_in_hse06_ev": [1.57, 0.91, 1.09, 1.45, 1.49, 1.91], "above_valence_edge_where_all_carriers_are_on_or_beside_the_defect_in_hse06_ev": {"mean": 1.3, "standard_deviation": 0.29, "sites": 5}, "above_valence_edge_in_r2scan_ev": {"mean": 0.61, "standard_deviation": 0.4, "sites": 6}, "notes_on_hse06": ["At 1 of the 6 sites a carrier lies mainly on the film's atoms beyond the defect's first neighbours at charge +1, in a trap that the film has anyway or that the defect made."]}], "vertical_levels": [{"from_charge": "+1", "to_charge": "0", "above_valence_edge_in_hse06_ev": {"mean": 5.36, "standard_deviation": 0.41, "sites": 5}, "below_conduction_edge_in_hse06_ev": {"mean": 0.49, "standard_deviation": 0.45, "sites": 5}, "above_valence_edge_by_site_in_hse06_ev": [5.78, 4.69, 5.42, 5.38, 5.54, null], "notes_on_hse06": ["At 1 of the 6 sites it lies within the conduction band.", "At 1 of the 6 sites there is no value, as a carrier lay away from the defect, the orbital nearest the gap wasn't the defect's, the changed state wasn't found on it, or a calculation failed. The mean leaves such sites out."]}, {"from_charge": "0", "to_charge": "+1", "above_valence_edge_in_hse06_ev": {"mean": -0.49, "sites": 1}, "below_conduction_edge_in_hse06_ev": {"mean": 6.65, "sites": 1}, "above_valence_edge_by_site_in_hse06_ev": [-0.49, null, null, null, null, null], "notes_on_hse06": ["At 1 of the 6 sites it lies within the valence band.", "At 5 of the 6 sites there is no value, as a carrier lay away from the defect, the orbital nearest the gap wasn't the defect's, the changed state wasn't found on it, or a calculation failed. The mean leaves such sites out."]}, {"from_charge": "0", "to_charge": "−1", "above_valence_edge_in_hse06_ev": {"mean": 3.04, "standard_deviation": 0.27, "sites": 5}, "below_conduction_edge_in_hse06_ev": {"mean": 2.81, "standard_deviation": 0.38, "sites": 5}, "above_valence_edge_by_site_in_hse06_ev": [3.32, 2.91, 2.67, 3.01, 3.29, null], "notes_on_hse06": ["At 1 of the 6 sites there is no value, as a carrier lay away from the defect, the orbital nearest the gap wasn't the defect's, the changed state wasn't found on it, or a calculation failed. The mean leaves such sites out."]}], "u_by_charge_in_hse06_ev": {"0": {"mean": -0.74, "standard_deviation": 0.28, "sites": 5}}, "states_in_hse06": [{"charge": "+1", "sites_by_where_its_carriers_lie": {"on or beside the defect": 5, "some trapped elsewhere in the film": 1}, "sites_where_it_is_the_lowest_of_the_charges_tried_somewhere_in_the_gap": 6, "sites_by_unpaired_electrons": {"0": 6}, "sites_with_a_new_bond_between_anions": {"Cl–O": 5, "O–O": 1}, "the_guests_spin_and_bonds_are_of": "the 5 of these sites with no carrier elsewhere", "bonds_of_the_added_Cl": {"O": {"mean_number": 1.4, "mean_length_angstrom": 1.83}, "La": {"mean_number": 0.8, "mean_length_angstrom": 2.99}}, "formation_energy_in_hse06_ev": {"mean": -0.65, "standard_deviation": 0.44, "sites": 6}, "formation_energy_in_r2scan_ev": {"mean": -0.13, "standard_deviation": 0.46, "sites": 6}}, {"charge": "0", "sites_by_where_its_carriers_lie": {"on or beside the defect": 5, "some trapped elsewhere in the film": 1}, "sites_where_it_is_the_lowest_of_the_charges_tried_somewhere_in_the_gap": 0, "sites_by_unpaired_electrons": {"1": 6}, "sites_by_element_with_most_spin": {"O": 6}, "the_guests_spin_and_bonds_are_of": "the 5 of these sites with no carrier elsewhere", "spin_on_the_added_Cl_where_the_state_has_unpaired_electrons": {"mean": 0.37, "standard_deviation": 0.12, "sites": 5}, "bonds_of_the_added_Cl": {"La": {"mean_number": 2.6, "mean_length_angstrom": 3.02}}, "formation_energy_in_hse06_ev": {"mean": 1.14, "standard_deviation": 0.38, "sites": 6}, "formation_energy_in_r2scan_ev": {"mean": 0.74, "standard_deviation": 0.4, "sites": 6}}, {"charge": "−1", "sites_where_it_is_the_lowest_of_the_charges_tried_somewhere_in_the_gap": 6, "sites_by_unpaired_electrons": {"0": 6}, "bonds_of_the_added_Cl": {"La": {"mean_number": 3.2, "mean_length_angstrom": 2.98}}, "formation_energy_in_hse06_ev": {"mean": 2.16, "standard_deviation": 0.62, "sites": 6}, "formation_energy_in_r2scan_ev": {"mean": 1.09, "standard_deviation": 0.66, "sites": 6}}], "film": {"cells": 6, "atoms_in_a_cell": {"La": 20, "O": 70, "Si": 20}, "atoms_of_all_its_cells_by_number_of_bonds_in_r2scan": {"La": {"6": 12, "7": 42, "8": 59, "9": 7}, "O": {"2": 26, "3": 247, "4": 147}, "Si": {"4": 120}}, "density_in_r2scan_rvv10_g_per_cm3": 4.7, "static_dielectric_constant_in_r2scan": 13.55, "electronic_dielectric_constant_in_r2scan": 3.26, "gap_in_hse06_ev": 5.83, "gap_in_r2scan_ev": 4.61, "cells_found_to_trap_one_hole_stably_with_nothing_added_in_hse06": "6 of 6", "level_of_that_hole_above_valence_edge_in_hse06_ev": {"mean": 1.02, "standard_deviation": 0.19, "sites": 6}, "cells_found_to_trap_one_electron_stably_with_nothing_added_in_hse06": "6 of 6", "level_of_that_electron_above_valence_edge_in_hse06_ev": {"mean": 5.15, "standard_deviation": 0.28, "sites": 6}}, "run_times": ["a batch of r²SCAN relaxations in our DFT code, 144 runs (110 to 111 atoms): 13 to 865 s each on 16 vCPUs (AMD EPYC, Intel Xeon).", "a batch of HSE06 relaxations in our DFT code, 33 runs (2 to 111 atoms): 10 to 782 s each on 16 vCPUs (AMD EPYC, Intel Xeon).", "a batch of HSE06 single points in our DFT code, 5 runs (111 atoms): 118 to 267 s each on 16 vCPUs (AMD EPYC)."]}